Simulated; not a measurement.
{"formula": "Sc4Mg3Zr", "space_group": "P4/mmm", "property": "electric field gradients and quadrupole couplings", "method": {"name": "r²SCAN", "program": "dft", "known_error": "In our tests on 74 crystals, 83 quadrupole couplings of various elements lay typically 10% from the measured ones, and within 25% four times in five, though small ones can be far off."}, "notes": ["The gradients are for atoms at rest. Vzz is the tensor's principal value of largest size. A coupling is the size of eQVzz/h, for the isotope's tabulated quadrupole moment Q (Stone, IAEA, INDC(NDS)-0833, 2021). A site's number counts its element's sites in the structure's order."], "caution": "Some of these results are doubtful; see the notes after them.", "values": {"sites": {"Sc1": {"Vzz_1e21_V_per_m2": -0.14, "asymmetry": 0.0, "Vzz_axis": "along c", "isotope": "45Sc", "quadrupole_coupling_size_MHz": 0.738, "highest_NQR_line_MHz": 0.158}, "Sc2": {"Vzz_1e21_V_per_m2": 0.58, "asymmetry": 0.0, "Vzz_axis": "along c", "isotope": "45Sc", "quadrupole_coupling_size_MHz": 3.06, "highest_NQR_line_MHz": 0.657}, "Mg1": {"Vzz_1e21_V_per_m2": -0.61, "asymmetry": 0.0, "isotope": "25Mg", "quadrupole_coupling_size_MHz": 2.96, "highest_NQR_line_MHz": 0.887}, "Mg2": {"Vzz_1e21_V_per_m2": -0.5, "asymmetry": 0.0, "isotope": "25Mg", "quadrupole_coupling_size_MHz": 2.41, "highest_NQR_line_MHz": 0.724}, "Zr": {"Vzz_1e21_V_per_m2": 2.99, "asymmetry": 0.0, "isotope": "91Zr", "quadrupole_coupling_size_MHz": 12.7, "highest_NQR_line_MHz": 3.82}}}, "structure": {"cell": {"a": 3.276, "c": 17.61}, "sites": [["Sc", "2g", 0, 0, 0.1246], ["Sc", "2g", 0, 0, 0.3763], ["Mg", "1c", 0.5, 0.5, 0], ["Mg", "2h", 0.5, 0.5, 0.2482], ["Zr", "1d", 0.5, 0.5, 0.5]], "relaxed_in": "r²SCAN", "starting_structure": "a calculated one from the Alexandria database"}, "ground_state": {"method": "r²SCAN", "program": "dft", "energy_above_hull_meV_per_atom": 16, "magnetic_order": "none"}, "notes_on_the_results": {"notes": ["At Mg1, Mg2 and Zr, a coarser mesh of k-points may change the gradient by up to a quarter, or by 0.04 × 10²¹ V/m² where it is small."]}, "run_times": {"this_property": ["r²SCAN single point with electric field gradients (8 atoms, 2,028 k-points): 12 s on 16 vCPUs (AMD EPYC).", "r²SCAN single point with electric field gradients (8 atoms, 1,024 k-points): 20 s on 4 vCPUs (AMD EPYC).", "Together these used 4.5 vCPU-minutes."]}}